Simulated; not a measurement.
{"formula": "Pd6PtAg", "space_group": "P4/mmm", "property": "magnetic ground state among collinear orders", "method": {"name": "r²SCAN", "program": "dft", "known_error": "On metals with no moment on V to Ni or in an f shell in our tests, it told rightly whether a magnet has a net moment or is an antiferromagnet in 4 of 7, gave moments to 7 of 18 that have no magnetic order, and made weak magnets' moments several times too large. Its competing phases and elements may have used any of our builds. Put on one zero, their energies agreed within 0.13 meV per atom in nine of ten, but about one magnetic run in fifty ended in another state."}, "notes": ["The moments are spins alone, and a site's is that within a sphere whose radius is about 0.4 of its atom's shortest bond.", "A label such as Pd1 counts that element's sites, in the structure's order.", "The values with spin–orbit coupling rest on a further run, with no atom moved and the spins started along c. All the others leave it out.", "The magnetic orders were compared without spin–orbit coupling, which is strong on Pt, and can change which is lowest."], "caution": "Some of these results are doubtful; see the notes after them.", "values": {"magnetic_order": "ferromagnetic", "kind_of_order_is_decided_in_this_method": true, "net_moment_μB_per_formula_unit": 2.41, "magnetisation_T": 0.23, "site_moments_μB": {"Pd1": 0.31, "Pd2": 0.28, "Pd3": 0.37, "Pt": 0.48}, "spin_polarisation_at_fermi_level_percent": -60, "with_spin_orbit": {"sizes_of_spin_moments_μB": {"Pd": 0.29, "Pt": 0.37}, "net_spin_moment_μB_per_formula_unit": 2.0}, "without_it_on_the_same_k_points": {"sizes_of_spin_moments_μB": {"Pd": 0.35, "Pt": 0.48}, "net_spin_moment_μB_per_formula_unit": 2.46}, "list_of_orders": [{"order": "parallel spins", "energy_meV_per_magnetic_atom": 0}, {"order": "no moments", "energy_meV_per_magnetic_atom": 10.7}]}, "structure": {"cell": {"a": 3.931, "c": 7.894}, "sites": [["Pd", "1a", 0, 0, 0], ["Pd", "1b", 0, 0, 0.5], ["Pd", "4i", 0, 0.5, 0.2461], ["Pt", "1c", 0.5, 0.5, 0], ["Ag", "1d", 0.5, 0.5, 0.5]], "relaxed_in": "r²SCAN", "starting_structure": "a calculated one from the Alexandria database"}, "ground_state": {"method": "r²SCAN", "program": "dft", "energy_above_hull_meV_per_atom": 18}, "notes_on_the_results": {"notes": ["By their coarse meshes of k-points, the list's energies can be several meV off.", "The polarisation is averaged over about 0.1 eV, and is negative since it favours the minority spin.", "The crystal lies 18 meV per atom above another structure of this formula, one built by analogy with a form of Pd₆PtCu, in space group Fm-3m.", "DFT often gives a metal weak moments that the real one lacks, so this one's may not be real.", "This is the lowest state found from ten collinear starts. The list's distances and energies, per Pd or Pt atom, are from rougher runs with fewer k-points, on the structure relaxed from parallel spins. With the two compared states relaxed and with the full k-points, the best other state lies 9.5 meV per Pd or Pt atom higher."]}}